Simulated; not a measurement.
{"formula": "Ba2In2Bi5", "space_group": "P4/mmm", "property": "plasma frequency and Fermi velocity", "method": {"name": "r²SCAN+rVV10", "program": "The DFT code and BoltzTraP2 26.3.1", "known_error": "In our tests on 28 metals, its plasma frequencies missed the measured ones by 13% in the median and were mostly too high, most of all in the magnets Fe and FeSn, at 1.7 and 2.6 times the measured."}, "notes": ["BoltzTraP2 interpolated the bands from 455 irreducible k-points. The sums over the Fermi surface are at 300 K, without spin–orbit coupling. The plasma frequency is Drude's, unscreened. All electrons are taken to have one mean free path λ, which isn't calculated. Correlations that make electrons heavier are left out."], "structure": {"cell": {"a": 5.115, "c": 11.552}, "sites": [["Ba", "1a", 0, 0, 0], ["Ba", "1b", 0, 0, 0.5], ["In", "2h", 0.5, 0.5, 0.3805], ["Bi", "1c", 0.5, 0.5, 0], ["Bi", "4i", 0, 0.5, 0.2335]], "relaxed_in": "r²SCAN+rVV10", "starting_structure": "a calculated one from the Alexandria database"}, "values": {"plasma_frequency_eV": 4.47, "rms_fermi_velocity_1e5_m_per_s": 6.37, "resistivity_times_mean_free_path_1e-16_ohm_m2": 17.8, "lowest_plasma_frequency_eV": 3.3, "highest_plasma_frequency_eV": 4.96, "resistivity_times_mean_free_path_along_best_axis_1e-16_ohm_m2": 15.5, "resistivity_times_mean_free_path_along_worst_axis_1e-16_ohm_m2": 24.8}, "ground_state": {"method": "r²SCAN+rVV10", "program": "dft", "energy_above_hull_meV_per_atom": 62, "magnetic_order": "none"}, "notes_on_the_results": {"notes": ["The plasma frequency is 4.96 eV in the ab plane and 3.30 along c, with a root mean square of 4.47. On their own k-mesh, these sums have 0.63 states per eV and atom at the Fermi level.", "The resistivity times λ is 15.5 × 10⁻¹⁶ Ω m² in the ab plane and 24.8 along c, with a harmonic mean of 17.8."]}, "run_times": {"this_property": ["r²SCAN+rVV10 single point with band energies, 7 runs (9 atoms, 144 k-points): from 7 s (bands at 40 k-points) to 28 s (bands at 320 k-points) on 16 vCPUs, summing to 2.3 min.", "BoltzTraP2, band interpolation and Boltzmann transport, 4 runs (9 atoms): from 6 s (7 bands, 75 irreducible k-points) to 11 s (7 bands, 455 irreducible k-points) on 4 vCPUs (AMD EPYC), summing to 33 s.", "Together these used 39 vCPU-minutes."]}}